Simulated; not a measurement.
{"formula": "K3AgPu2O9", "space_group": "P-3m1", "property": "magnetic ground state among collinear orders", "method": {"name": "r²SCAN", "program": "dft", "known_error": "On compounds of Ce, Yb and the actinides in our tests, it told rightly whether a magnet has a net moment or is an antiferromagnet in 29 of 41, and gave moments to 30 of 43 that have no magnetic order."}, "notes": ["The moments are spins alone, and a site's is that within a sphere whose radius is about 0.4 of its atom's shortest bond.", "A label such as O2 counts that element's sites, in the structure's order.", "The values with spin–orbit coupling rest on a further run, with no atom moved and the spins started along c. All the others leave it out. A small change in an actinide's spin doesn't show that the coupling matters little.", "A partly filled 5f shell has several states in r²SCAN, and a calculation can end in one that is up to 0.1 eV per atom above the lowest, with another gap and another ranking of the magnetic orders.", "The moments on plutonium are the spins alone, without the orbital moment, which opposes the spin and is usually as large or larger. The real moments on plutonium, and their order, may be quite different, or they may vanish.", "The fillings of the 5f orbitals in these states weren't compared, so some of the difference between them may not be a coupling of the spins.", "r²SCAN puts the filled 5f levels of plutonium too high and the empty ones too low, so the real gap may be much wider than r²SCAN's, as it was by 1.5 to 2 eV in our tests of three dioxides.", "With spin–orbit coupling a gap in r²SCAN is usually too narrow, so it needn't be nearer the real one than the gap without."], "caution": "Some of these results are doubtful; see the notes after them.", "structure": {"cell": {"a": 5.972, "c": 7.392}, "sites": [["K", "1a", 0, 0, 0], ["K", "2d", "1/3", "2/3", 0.35], ["Ag", "1b", 0, 0, 0.5], ["Pu", "2d", "1/3", "2/3", 0.8362], ["O", "3e", 0.5, 0, 0], ["O", "6i", 0.1804, 0.8196, 0.6875]], "relaxed_in": "r²SCAN", "starting_structure": "a calculated one from the Alexandria database"}, "values": {"magnetic_order": "antiferromagnetic", "kind_of_order_is_decided_in_this_method": true, "net_moment_μB_per_formula_unit": 0.0, "site_moments_μB": {"Pu": [1.28, -1.28], "O2": [0.09, -0.09]}, "with_spin_orbit": {"sizes_of_spin_moments_μB": {"Pu": 1.17}}, "without_it_on_the_same_k_points": {"sizes_of_spin_moments_μB": {"Pu": 1.28}}, "list_of_orders": [{"order": "the ground state's order (spins opposed in all of the Pu–Pu pairs at 4.21 Å and all at 6.05 Å)", "energy_meV_per_magnetic_atom": -33}, {"order": "spins opposed in 2/3 of the Pu–Pu pairs at 4.21 Å and 1/3 at 6.05 Å", "energy_meV_per_magnetic_atom": -26}, {"order": "spins opposed in 2/3 of the Pu–Pu pairs at 4.21 Å and 2/3 at 6.05 Å", "energy_meV_per_magnetic_atom": -25}, {"order": "spins opposed in all of the Pu–Pu pairs at 4.21 Å and none at 6.05 Å", "energy_meV_per_magnetic_atom": -23}, {"order": "parallel spins", "energy_meV_per_magnetic_atom": 0}]}, "ground_state": {"method": "r²SCAN", "program": "dft", "energy_above_hull_meV_per_atom": 37}, "notes_on_the_results": {"notes": ["By their coarse meshes of k-points, the list's energies can be several meV off.", "Spins are opposed in all of the Pu–Pu pairs at 4.21 Å and in none at 5.97 Å. The spins form alternating (001) layers, 2.4 to 5.0 Å apart. The pairs that O bridges at over 140° are Pu–O–Pu at 4.21 Å (180°), all opposed.", "This is the lowest state found from nine collinear starts. The list's distances and energies, per Pu, are from rougher runs with fewer k-points, on the structure relaxed from parallel spins. With the full k-points, and relaxed only where that promised a gain, this state lies 33 meV per Pu below parallel spins. Relaxing this order promised next to no gain, so its structure is the one to which the parallel start relaxed. The list leaves out further states, from −18.0 up."]}}